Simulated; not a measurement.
{"formula": "Rb2Cu2PaTe4", "space_group": "C2/m", "property": "magnetic ordering temperature, exchange couplings and magnons", "method": {"name": "r²SCAN+rVV10 fit to collinear orders' energies, with a classical Monte Carlo", "program": "The DFT code and UppASD 6.0.2", "known_error": "Our tests had too few crystals with such spins to give its error."}, "notes": ["These values belong to the calculated collinear order, which may well not be the real one, and another order would have others.", "The couplings are from the energies of collinear orders, with the relaxed crystal held. 14 runs were made, in cells of up to 36 atoms. The k-meshes have 18 to 48 points.", "The Curie–Weiss temperature is much rougher than an ordering temperature, and can have the wrong sign where couplings compete.", "With the same couplings, quantum spins S would have mean-field and Curie–Weiss temperatures (S + 1)/S times as large as these classical ones.", "The remaining notes are on the crystal's structure and ground state.", "Few compounds of Pa have been made, so a missing competing phase is likelier than usual.", "A partly filled 5f shell has several states in r²SCAN, and a calculation can end in one that is up to 0.1 eV per atom above the lowest, with another gap and another ranking of the magnetic orders.", "With moments on an open 5f shell, the gap in r²SCAN+rVV10 was typically one to two thirds of HSE06's in our tests, both without spin–orbit coupling, which may narrow them.", "With spin–orbit coupling a gap in r²SCAN+rVV10 is usually too narrow, so it needn't be nearer the real one than the gap without.", "r²SCAN+rVV10 can choose the wrong magnetic order, or give one to a crystal that really has none."], "caution": "Some of these results are doubtful; see the notes after them.", "values": {"neel_temperature_K": null}, "structure": {"cell": {"a": 15.967, "b": 4.391, "c": 8.546, "beta": 109.02}, "sites": [["Rb", "4i", 0.1376, 0, 0.5612], ["Cu", "4i", 0.3221, 0, 0.0111], ["Pa", "2a", 0, 0, 0], ["Te", "4i", 0.2014, 0, 0.1717], ["Te", "4i", 0.4788, 0, 0.2398]], "relaxed_in": "r²SCAN+rVV10", "starting_structure": "a calculated one from the Alexandria database"}, "ground_state": {"method": "r²SCAN+rVV10", "program": "dft", "energy_above_hull_meV_per_atom": 0, "magnetic_order": "antiferromagnetic"}, "notes_on_the_results": {"notes": ["Those differ slightly, which adds to the error of any difference between the runs, and can by itself fail a check.", "The fit is too poor for any of the figures below to be given as a value. Such a misfit comes from couplings of more than two spins, from orbitals that are filled differently in different orders, or from longer couplings than could be fitted.", "They are fitted to E = −Σ J e·e over pairs of unit vectors, so a positive J favours parallel spins. There are 4 couplings, out to 8.8 Å, which take in those of longer bonds. Of the couplings, 3 are too small to tell from none, and taken as none. The fit misses the energies by 0.61 meV per spin, where those energies span 4.0 meV per spin. The spins are Pa 1.0 μB, by the orders' net moments. Spin–orbit coupling is left out, and the functional describes the f moments of Pa badly, so what follows may be far from the truth.", "The chief couplings in meV, each with the first atom's number of such neighbours and how their spins lie: Pa–Pa −1.73 (2 at 4.39 Å, opposed).", "All of one atom's couplings add up to: Pa +3.47 meV. In such a sum each counts as positive where it favours this order. In the model, parallel spins lie 3.5 meV per spin above this order, with the structure held.", "In the model this order is stable against every small turn, so no spiral, canting or other order lies lower.", "In a classical Monte Carlo (UppASD) it orders at 0.43 K, against 13 K in mean field. Its couplings of over a twentieth of the strongest join the spins only into chains. The Monte Carlo's figure then rests on what little holds the order together, and on the shape of the sample that was simulated, so it isn't given as a value. Whether and where the real crystal orders would also depend on quantum fluctuations and on the anisotropy, which is left out. The Curie–Weiss temperature is −13 K for these classical spins.", "Magnons, by UppASD's linear spin-wave theory without anisotropy: their band is 6.9 meV wide, and long waves travel at 4.6 km/s in the fastest direction. The long waves' speed in the slowest direction couldn't be settled.", "The remaining notes are on the crystal's structure and ground state.", "The ground state's moments on protactinium are the spins alone, without the orbital moments that spin–orbit coupling brings. The real moments on protactinium, and their order, may be quite different, or they may vanish.", "The pattern of the opposed spins is in doubt, since the order that was lowest in rougher runs seems to lack a change of structure by which the ground state gained.", "Against the structure on which the magnetic orders were first compared, the lowest one's relaxation strains the crystal by up to 2.1% and shifts atoms by up to 0.05 Å.", "The ground state's band edges weren't searched for again with spin–orbit coupling, so its gap with that may be too wide."]}, "run_times": {"this_property": ["r²SCAN+rVV10 single point, 12 runs (spin-polarised): from 26 s (18 atoms, 40 k-points) to 2.4 min (36 atoms, 18 k-points) on 16 vCPUs, summing to 13 min.", "r²SCAN+rVV10 single point, 2 runs (18 atoms, spin-polarised): 2.2 min (40 k-points) and 2.3 min (48 k-points) on 16 vCPUs (Intel Xeon).", "UppASD, classical Heisenberg Monte Carlo temperature scan with the model's ground state and spin waves (2 spins and 2 couplings per cell, supercells of some thousands of spins): 24 s on 16 vCPUs (Intel Xeon).", "Together these used 4.8 vCPU-hours."]}}